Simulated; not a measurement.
{"formula": "Yb2Ti(BO3)2", "space_group": "C2/m", "property": "relaxed structure and formation energy", "method": {"name": "r²SCAN+U (U = 1.4 eV on Ti)", "program": "our DFT code", "known_error": "On oxides and halides with a U in our tests, it missed measured formation enthalpies by 0.03 eV per atom and volumes by 1% on average."}, "notes": ["The values with spin–orbit coupling rest on a further run, with no atom moved and the spins started along c. All the others leave it out. In our tests on six compounds, our DFT code and VASP differed by 0.01 eV per atom on average in the coupling's effect on the formation energy.", "The hull is built from a list of measured and predicted phases of these elements, in the same method. Most of those were relaxed by a learned potential and then loosely by DFT, which in a few left the potential's cell as it was.", "The energies of the metals with a U, and of O₂, F₂ and Cl₂, each have a shift that is fitted to measured formation enthalpies.", "A label such as O1 counts that element's sites, in the structure's order.", "The formation energy is relative to fcc Yb, Ti's fitted energy, α-rhombohedral B and O₂'s fitted energy.", "Our list of phases has no other structure of this formula, so none was compared.", "r²SCAN binds trivalent Yb too weakly, by about 0.6 eV for each Yb atom beyond its usual error, and divalent YbCl₂ by 0.4, in our tests against measurement.", "With spin–orbit coupling a gap in r²SCAN+U is usually too narrow, so it needn't be nearer the real one than the gap without.", "r²SCAN+U can choose the wrong magnetic order, or give one to a crystal that really has none."], "caution": "Some of these results are doubtful; see the notes after them.", "structure": {"cell": {"a": 8.769, "b": 5.054, "c": 6.178, "beta": 119.15}, "sites": [["Yb", "4i", 0.2059, 0, 0.6861], ["Ti", "2a", 0, 0, 0], ["B", "4i", 0.4523, 0, 0.2476], ["O", "4i", 0.274, 0, 0.1363], ["O", "8j", 0.0462, 0.2653, 0.3083]], "relaxed_in": "r²SCAN+U (U = 1.4 eV on Ti)", "before_relaxation": {"source": "a calculated one from the Open Quantum Materials Database", "space_group": "P-1", "cell": {"a": 4.906, "b": 4.971, "c": 5.886, "alpha": 112.35, "beta": 91.3, "gamma": 119.42}, "sites": [["Yb", "2i", 0.2787, 0.4734, 0.6841], ["Ti", "1a", 0, 0, 0], ["B", "2i", 0.3418, 0.7928, 0.2473], ["O", "2i", 0.1951, 0.5095, 0.2996], ["O", "2i", 0.2316, 0.0139, 0.3228], ["O", "2i", 0.4088, 0.1492, 0.8679]]}}, "values": {"formation_energy_eV_per_atom": -2.943, "energy_above_hull_meV_per_atom": 135, "band_gap_eV": 0.24, "gap_is_direct": true, "least_direct_gap_eV": 0.24, "density_g_per_cm3": 7.11, "volume_Å3_per_atom": 10.87, "magnetic_order": "antiferromagnetic", "kind_of_order_is_decided_in_this_method": true, "net_moment_μB_per_formula_unit": 0.0, "formation_energy_with_spin_orbit_eV_per_atom": -2.927, "band_gap_with_spin_orbit_eV": 0.0, "dimensions_of_bonding": 3, "is_polar": false, "nearest_neighbours_Å": {"B–O": 1.37, "Ti–O": 2.12, "Yb–O": 2.45}, "neighbours": {"Yb": "9 O at 2.45 to 2.73 Å and 1 Yb at 3.20 Å", "Ti": "6 O (2 at 2.12 and 4 at 2.20 Å) [TiO₆ octahedron, angles 75 to 105°]", "B": "3 O (1 at 1.37 and 2 at 1.39 Å)", "O1": "1 B at 1.37 Å, 1 Ti at 2.12 Å (B–O–Ti 174°) and 3 Yb (1 at 2.54 and 2 at 2.73 Å)", "O2": "1 B at 1.39 Å, 1 Ti at 2.20 Å and 3 Yb (1 at 2.45, 1 at 2.46 and 1 at 2.60 Å)"}, "shortest_distances_of_other_pairs_Å": {"Yb–B": 2.82, "Yb–Ti": 3.23}, "lowest_mixture_of_other_formulas": [{"formula": "YbTiO3", "space_group": "Pnma", "share_of_atoms": 0.455, "formation_energy_eV_per_atom": -3.502, "structure_is_from": "the Materials Project"}, {"formula": "YbBO3", "space_group": "C2/c", "share_of_atoms": 0.435, "formation_energy_eV_per_atom": -3.24, "structure_is_by_analogy": true}, {"formula": "B6O", "space_group": "R-3m", "share_of_atoms": 0.083, "formation_energy_eV_per_atom": -0.774, "structure_is_from": "the Materials Project"}, {"formula": "YbB6", "space_group": "Pm-3m", "share_of_atoms": 0.028, "formation_energy_eV_per_atom": -0.491, "structure_is_from": "the Materials Project"}], "energy_above_that_mixture_meV_per_atom": 135}, "notes_on_the_results": {"notes": ["DFT reaches this structure both by itself and after a learned potential has taken the relaxation's first steps. No distortion of lower symmetry was looked for, except any that an order of spins or orbitals brings, so the crystal may be unstable against one.", "The crystal's relaxation began in space group P-1 with 11 atoms in the primitive cell, and ended within 0.03 Å of the higher symmetry of space group C2/m.", "Through its 9 O, Yb shares faces with 1 Yb and 1 Ti, edges with 4 Yb, 3 Ti and 3 B, and corners with 6 Yb and 3 B. Through its 6 O, Ti shares faces with 2 Yb, edges with 6 Yb, and corners with 6 B. Through its 3 O, B shares edges with 3 Yb, and corners with 3 Yb and 3 Ti.", "Occupations of the d shells' natural orbitals, out of 1 for each spin, with U = 1.4 eV on Ti: Ti, majority 0.94, 0.91, 0.13 × 2, 0.09 and minority 0.12 × 2, 0.06 × 2, 0.04.", "The electrons with a U may settle in several states, and this is the lowest that a search found in this cell.", "Its gap is called direct or indirect in the zone of the magnetic cell, which is twice as large as the crystal's primitive cell and folds its bands. r²SCAN puts ytterbium's filled 4f states too high, so the real gap may be much wider than r²SCAN's.", "With spin–orbit coupling any gap is at most 0.03 eV."]}, "run_times": {"relaxation_and_ground_state": ["The learned potential PET-MAD, first guess at the structure, which DFT may not use (11 atoms): 18 s on 4 vCPUs (AMD EPYC).", "Our DFT code, r²SCAN+U single point, 6 runs (spin-polarised): from 47 s to 4.2 min (both of those: 22 atoms, 24 k-points, light settings) on 4 vCPUs (Intel Xeon), summing to 14 min.", "Our DFT code, r²SCAN+U single point, 11 runs (light settings): from 18 s (11 atoms, 294 k-points) to 8.8 min (22 atoms, 147 k-points, spin-polarised) on 16 vCPUs (Intel Xeon), summing to 34 min.", "Our DFT code, r²SCAN+U single point (22 atoms, 400 k-points, spin-polarised): 13 min on 32 vCPUs (Intel Xeon).", "Our DFT code, r²SCAN+U search for the lowest filling of the orbitals, 3 runs (spin-polarised, light settings): from 39 s to 90 s (both of those: 11 atoms, 3×3×3 k-mesh) on 4 vCPUs (Intel Xeon), summing to 3.5 min.", "Our DFT code, r²SCAN+U relaxation, 5 runs: from 2.4 min (11 atoms, 144 k-points, spin-polarised, 8 steps) to 18 min (11 atoms, 360 k-points, spin-polarised, 18 steps) on 16 vCPUs (Intel Xeon), summing to 41 min.", "Our DFT code, r²SCAN+U single point with band energies, 3 runs (22 atoms, spin-polarised): from 38 s (60 k-points, bands at 14 k-points) to 5.5 min (400 k-points, bands at 292 k-points) on 16 vCPUs (Intel Xeon), summing to 10 min.", "Our DFT code, r²SCAN+U+SOC single point with band energies (22 atoms, 60 k-points, bands at 14 k-points): 5.2 min on 16 vCPUs (AMD EPYC).", "Together these used 33 vCPU-hours."]}}